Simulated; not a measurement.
{"step": "CH3CH2C* → CH3CHC* + H*", "face": "CsCl-type RuSi(110)", "about": "Part of a network of reactions for the thermal atomic layer deposition of RuSi on itself. The slab was cut from the crystal at rev-vdW-DF2's lattice (a = 2.931 Å), and is 6.3 Å thick, with its lowest 50% of atoms held and Ru and Si outermost. In rev-vdW-DF2 it had the lowest surface energy of 8 endings of 5 low-index faces that aren't polar, each in its smallest cell, at chemical potentials midway between those of the film's equilibria with its two neighbouring solids. In rev-vdW-DF2's tests of this slab with Cl, CO and an adatom, a finer k-mesh than the energies' moved an energy of adsorption by up to 0.03 eV (1.5%), a wider cell (where the site was the same) by 0.02 eV (1.1%), and more held layers by 0.04 eV (2.2%), where the percentages are of those energies' mean size. The film is taken to be this form of the crystal, though it may grow in another, or be amorphous.", "method": "Plane-wave PAW DFT in our DFT code. rev-vdW-DF2 made the structures and vibrations, from starts that learned potentials proposed, and r²SCAN+rVV10, optB88-vdW and RPBE are single points on those structures. optB88-vdW is close kin to rev-vdW-DF2, so their agreement shows little, and RPBE has no dispersion, so it binds large fragments too weakly. A star marks what is adsorbed. Each fragment is alone in its cell on a clean face, where a film that grows is crowded and rough. Energies are electronic, with no zero-point energy unless they say so. The slab is Ru32Si32, with its lowest 32 atoms held, in a cell of 0.97 nm² by 22.5 Å, with a dipole correction. Its k-mesh is 2×2 shifted for structures and 3×3 for energies, which are extrapolated from a Gaussian smearing of 0.2 eV. Each energy had a search for lower electronic states. rev-vdW-DF2's also tested for a magnet, and the other methods have spin only where it found one. Wavenumbers are with the slab held still, so by the reduced mass the stretch of a bond to one of its atoms is too low, by up to about half where that atom is much the lighter. Reactants and products are each at their lowest found, and apart, from runs that aren't among those timed here. Atoms count as bonded within 1.22 times the sum of their covalent radii plus 0.1 Å, and hollows of different stacking aren't told apart.", "search": "The learned potential PET-MAD began 18 scans and 40 guesses with the bonds half made, and refined the lowest, which it also tried at 24 other places. Another learned potential climbed from 32 copies of the lowest tops. DFT tried 2 of the lowest paths, and a lower one may exist. Moves between sites and conformers are taken to be faster than the step. One calculator jumped between all these structures, which is the likely cause of any warning on its trajectory's energy.", "known_errors": ["Against 15 barriers of small molecules on Ru, Rh, Ir and NiAl, derived from measurements (three are those of functionals that match molecular beams, one of them RPBE), the mean absolute error was 0.41 eV (46% of the mean size) in rev-vdW-DF2, 0.50 (55%) in r²SCAN+rVV10, 0.35 (39%) in optB88-vdW and 0.16 (18%) in RPBE. On average rev-vdW-DF2 put the 7 from the gas 0.56 eV (77%) too low, the 5 splittings on the surface 0.29 eV (31%) too low and the 3 recombinations 0.28 eV (22%) too high. In rev-vdW-DF2, 29 differences between them of over 0.2 eV (0.87 on average) were 58% off, and 86% had the right sign. So rev-vdW-DF2 missed our pass mark (0.2 eV and 25%, with differences under 50% off and 85% right in sign). RPBE met it. Trends between faces are barely tested. No measured case had a halogen, a precursor or a large ligand, or was on Mo or a silicide.", "A random 162 steps were searched again on PET-MAD alone, about three times as hard and from another seed. In rev-vdW-DF2 its top was over 0.1 eV lower (about 14% of a typical barrier) in 24, and that much higher in 11. Only 10 of the lower ones were converged saddles that lead to the products, and those were at most 0.5 eV lower.", "As a test of the program alone, VASP made r²SCAN+rVV10 single points on the same structures for 1099 steps of smaller fragments without spin. Its barriers differed from our DFT code's by a mean 0.004 eV (0.6% of their mean size), and by at most 0.03."], "outcome": "The top is a saddle that was converged on DFT's forces, with a negative curvature along its mode. DFT relaxations from its two sides gave the structures before and after it. Those could stop at 0.05 eV/Å, so either may be a shelf and no true minimum.", "top_above_the_reactants_eV": {"rev-vdW-DF2": 0.37, "r²SCAN+rVV10": 0.32, "optB88-vdW": 0.45, "RPBE": 0.51, "range": "0.19 eV, 46% of their mean size (0.13 eV without RPBE)"}, "reaction_energy_eV": {"rev-vdW-DF2": -0.01, "r²SCAN+rVV10": -0.05, "optB88-vdW": 0.04, "RPBE": 0.14, "range": "0.19 eV, of values near zero (0.09 eV without RPBE)", "signs": "differ"}, "rates": {"about": "By transition-state theory, at kT/h over the highest in free energy of the top and the two sides, with no tunnelling, diffusion or count of equivalent paths. Where two fragments meet, a constant is per site, and is to be multiplied by both coverages. The adsorbate's atoms vibrate harmonically on a rigid slab, with imaginary modes and those under 50 cm⁻¹ raised to that, which understates the entropy of what is loosely bound.", "°C": [200, 300, 400], "forward": {"rev-vdW-DF2_zero_point_change_to_the_top_eV": -0.14, "rev-vdW-DF2_prefactor_over_the_top_at_300_°C_per_s": "2.6e+12", "log10_rate_constant_per_s": {"rev-vdW-DF2": [9.9, 10.4, 10.8], "r²SCAN+rVV10": [10.4, 10.8, 11.1], "optB88-vdW": [9.0, 9.7, 10.1], "RPBE": [8.4, 9.1, 9.7], "range": [2.0, 1.7, 1.4], "range_without_RPBE": [1.4, 1.1, 1.0]}}, "backward": {"rev-vdW-DF2_zero_point_change_to_the_top_eV": 0.0, "rev-vdW-DF2_prefactor_over_the_top_at_300_°C_per_s": "5.3e+12", "log10_rate_constant_per_s": {"rev-vdW-DF2": [8.7, 9.4, 9.9], "r²SCAN+rVV10": [8.8, 9.5, 10.0], "optB88-vdW": [8.3, 9.1, 9.7], "RPBE": [8.8, 9.5, 10.0], "range": [0.5, 0.4, 0.3], "range_without_RPBE": [0.5, 0.4, 0.3]}}}, "in_rev-vdW-DF2": {"apart": {"CH3CH2C*": "C to 2 Ru and 1 Si", "CH3CHC*": "C to 2 Ru and 1 Si; C to 1 Ru", "H*": "H to 1 Ru"}, "along_the_path": {"before": {"eV_against_the_top_on_the_structures_mesh": -0.27, "parting_C2–H3_Å": 1.18, "bonded": "C to 2 Ru and 1 Si; C to 1 Ru; H to 1 Ru"}, "top": {"eV_against_the_top_on_the_structures_mesh": 0.0, "parting_C2–H3_Å": 1.83, "bonded": "C to 2 Ru and 1 Si; C to 1 Ru; H to 1 Ru"}, "after": {"eV_against_the_top_on_the_structures_mesh": -0.03, "parting_C2–H3_Å": 2.28, "bonded": "C to 2 Ru and 1 Si; C to 1 Ru; H to 1 Ru"}}, "at_the_top": {"bonds_to_the_slab_Å": {"C1–Si(s)": [1.84], "C1–Ru(s)": [2.06, 2.17], "C2–Ru(s)": [2.4], "H3–Ru(s)": [1.64]}, "own_bonds_Å": {"C1–C2": 1.41, "C2–H4": 1.1, "C2–C5": 1.51, "C5–H6": 1.1, "C5–H7": 1.1, "C5–H8": 1.1}, "bader_charge_e": -1.0, "bader_charges_e": {"C1": -1.02, "C2": -0.03, "H3": -0.08, "H4": 0.04, "C5": 0.04, "H6": 0.01, "H7": 0.02, "H8": 0.02}, "work_function_eV": {"clean": 5.14, "with_it": 4.51}, "d_band_centre_of_the_bonded_atoms_when_clean_eV": -1.33, "largest_move_of_a_slab_atom_Å": 0.31, "wavenumbers_cm-1": "453i 108 126 203 284 308 399 459 499 665 901 932 1026 1066 1238 1354 1377 1422 1436 1880 2931 2985 2996 3027", "structure_Å": "C1 0.00 0.00 1.09; C2 0.11 0.87 2.19; H3 -0.05 2.56 1.52; H4 1.12 1.01 2.60; C5 -1.00 1.08 3.18; H6 -0.89 2.02 3.73; H7 -1.99 1.05 2.70; H8 -0.96 0.26 3.92; Si(s) 1.29 -0.76 0.02; Ru(s) 0.08 1.89 0.03; Ru(s) -1.60 -0.50 -0.11"}}, "run_times": ["a search for a fragment's poses with the learned potential PET-MAD (72 atoms): 196 s on 16 vCPUs (AMD EPYC).", "a search for a step's saddles with the learned potential PET-MAD (72 atoms): 561 s on 16 vCPUs (AMD EPYC).", "rev-vdW-DF2 search for a saddle and its ends in our DFT code, with the learned potential PET-MAD choosing the steps (72 atoms): 250 s on 16 vCPUs (AMD EPYC).", "rev-vdW-DF2 relaxation of a slab in our DFT code (64 atoms): 22 s on 16 vCPUs (AMD EPYC).", "rev-vdW-DF2 single point on a slab in our DFT code, with a search for lower electronic states, 3 runs (64 to 72 atoms): 13 to 132 s each on 16 vCPUs (AMD EPYC).", "r²SCAN+rVV10 single point on a slab in our DFT code, with a search for lower electronic states, 2 runs (64 to 72 atoms): 57 to 71 s each on 16 vCPUs (AMD EPYC).", "optB88-vdW single point on a slab in our DFT code, with a search for lower electronic states, 2 runs (64 to 72 atoms): 25 to 28 s each on 16 vCPUs (AMD EPYC).", "RPBE single point on a slab in our DFT code, with a search for lower electronic states, 2 runs (64 to 72 atoms): 15 to 26 s each on 16 vCPUs (AMD EPYC).", "searches for saddles and their ends with a learned potential, and not DFT (72 atoms): 21 s on one shared H100.", "rev-vdW-DF2 force constants of an adsorbate by finite differences in our DFT code, 2 runs (72 atoms): 201 to 210 s each on 16 vCPUs (AMD EPYC)."]}